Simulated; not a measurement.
{"material": "amorphous SiO₂/largely crystalline HfO₂ with an oxide layer of 75% Ti and 25% Dy", "family": "dipole layers between amorphous silica and largely crystalline hafnia", "design": {"dopant": "Dy", "codopant": "Ti", "share": 75}, "added_cations_1e14_per_cm2": {"Dy": 1.81, "Ti": 5.44}, "method": "Learned potentials made this structure. NEP89 quenched the two films, and PET-MAD relaxed them, and then, with every mass set to 25 u, melted the middle of the stack at 5000 K, held it at 3200 K for 4.5 ps, cooled it to 1400 K in 9 ps and then to 100 K, and relaxed it. r²SCAN in our DFT code at 500 eV (PAW, Γ point, dipole correction) then relaxed it for up to 12 steps, towards 0.12 eV/Å. Atoms tagged 0 stayed where the potentials put them, and those tagged 2 moved as one body. The undoped stacks' and crystalline oxides' values were calculated beforehand in our DFT code, with the same PAW files. A threshold shift is the vacuum step of a blank, which is the same stack with a layer of HfO₂, less this stack's. The learned potential is poor for open 4f shells, so it melted Y in place of Dy, and only the DFT relaxation tells the two apart. There Dy is trivalent, with its 4f electrons held in the core, so their levels are left out of the gap.", "check_against_measurements": "This method missed its check: for six elements, differences between mean shifts were 0.32 V off, where 0.25 was allowed and predicting no change gives 0.44. That supports a large change's direction, and not its size. The other quantities are unchecked. Measured with Dy alone, in other stacks: about −0.25 V from a 1 nm cap, of which an unknown share reached the interface (Van Elshocht et al., Journal of Vacuum Science and Technology B 27, 209, 2009). Measured with Ti alone, in other stacks: about +0.25 V for 1 nm of its oxide (Maeng et al., Applied Physics Letters 96, 082905, 2010).", "limits": "There is no silicon channel, gate metal or fixed charge, and the layer was put at the interface by hand. The potentials have no explicit long-range electrostatics. PET-MAD's energies favour large dipoles more than r²SCAN's do, so it probably exaggerates differences between layers. The slab's free faces can set its gap. The melt's height is fixed by an assumed volume for each oxide, which the added thickness mostly repeats.", "note": "This is one small glass. Its step scatters from glass to glass by 0.6 to 1.2 V, depending on the layer, so only the mean of many is a prediction. A state's shares are as our DFT code divides it among the atoms, and another division would give other shares.", "caution": "Some of these results are doubtful; see the notes after them.", "zero_of_the_shifts": "The blank only adds HfO₂ to HfO₂, which should shift nothing, yet its vacuum step lies 0.26 ± 0.05 V from that of the stack with no layer, for an unknown cause. So the zero of these shifts is unsure by about that much, and those from the blank were mostly more negative than the measured ones. This layer's mean shift is negative from the blank and positive from the stack with no layer, so the calculation doesn't show which way it moves a threshold.", "threshold_shift_of_all_cells_V": {"mean": -0.011, "standard_error": 0.064, "cells": 127, "mean_from_the_stack_with_no_layer": 0.257}, "r2SCAN": {"vacuum_step_hafnia_less_silica_eV": -2.494, "slab_gap_eV": 2.721, "highest_filled_state_shares": {"O": 0.96, "Si": 0.03, "Hf": 0.0, "Ti": 0.0, "Dy": 0.01}, "lowest_empty_state_shares": {"O": 0.2, "Si": 0.0, "Hf": 0.05, "Ti": 0.75, "Dy": 0.0}, "threshold_shift_V": 0.588, "largest_force_left_eV_per_angstrom": 0.103, "dopants": {"Dy": {"effective_coordination_number": 4.68, "oxygen_bond_angstrom": 2.246, "share_of_its_oxygens_on_Si": 0.45, "share_of_its_oxygens_on_Hf": 0.55}, "Ti": {"effective_coordination_number": 4.01, "oxygen_bond_angstrom": 1.843, "share_of_its_oxygens_on_Si": 0.39, "share_of_its_oxygens_on_Hf": 0.52}}, "Si_O_Si_bridges": 40, "oxygens_on_one_Si": 16, "O_O_bonds": 0}, "structure_from_the_learned_potentials": {"cell_angstrom": [10.5, 10.5, 29.0], "elements": "O O O O O Si O Si O O O O Si O Si O Si O Si O O O O Si O Si Si Si O Si O O O Si O Si Si O Si Si O O Si O O Si O Si O O O O O O O Si Si O O O O Si O O O O O O Si O O Si O Hf O O O O Hf Hf O O Hf O O Hf O O Hf O Hf O O O O O Hf O Hf O O O O O O O Hf O O O Hf Hf Hf O O Hf O Hf Hf O O O Hf Hf Hf O O O O O O Hf Hf Hf O O Hf O O O O O O Hf O Ti O O O O Ti Dy Dy Ti O O O O O Ti O Ti O O Ti O O", "tags": "00010111010101100110000000010110111000000010110111001100010111111011110112222121121122112121222212112222122121122112121222111122211211121111121211111111111111111111111", "positions_angstrom": [[1.98, 3.914, 7.913], [7.871, 2.614, 8.031], [5.545, 5.747, 6.535], [3.817, 6.023, 9.277], [4.013, 0.08, 5.955], [9.498, 1.119, 14.317], [2.568, 6.971, 11.298], [2.932, 6.837, 16.028], [9.98, 6.447, 5.153], [8.098, 7.946, 16.256], [4.756, 4.007, 8.303], [5.526, 1.637, 14.479], [0.583, 4.335, 8.643], [6.929, 9.555, 10.046], [3.572, 7.362, 10.102], [0.914, 9.46, 8.892], [7.845, 2.907, 6.416], [1.784, 4.851, 12.56], [2.37, 10.007, 9.28], [8.814, 4.104, 5.895], [8.344, 1.584, 5.58], [6.611, 7.559, 8.212], [1.002, 4.284, 5.499], [5.262, 9.753, 6.571], [1.362, 9.98, 6.379], [8.335, 0.04, 6.103], [10.143, 5.045, 5.994], [9.09, 0.473, 11.567], [5.351, 8.254, 5.947], [7.089, 4.396, 11.364], [9.046, 5.264, 15.311], [2.798, 0.661, 8.206], [6.02, 9.586, 15.296], [6.479, 10.06, 11.539], [9.903, 1.259, 12.757], [9.176, 7.733, 5.792], [5.084, 4.227, 6.733], [10.095, 8.07, 7.088], [2.203, 3.553, 6.325], [0.196, 9.522, 7.444], [6.27, 3.27, 6.165], [4.989, 9.603, 8.158], [3.541, 0.229, 11.976], [9.394, 0.018, 7.358], [9.241, 1.081, 10.083], [4.616, 4.678, 9.727], [2.123, 1.965, 6.02], [1.31, 5.877, 11.434], [6.636, 8.939, 12.701], [6.109, 5.086, 10.28], [6.756, 10.362, 6.442], [8.835, 9.25, 5.174], [0.08, 6.897, 11.832], [3.244, 2.969, 15.108], [10.26, 2.956, 8.815], [2.582, 0.539, 6.607], [6.294, 7.138, 6.665], [3.012, 8.534, 9.182], [7.734, 7.048, 5.984], [3.874, 3.783, 10.801], [8.007, 3.305, 10.546], [10.084, 8.216, 12.591], [8.117, 5.334, 12.194], [0.773, 8.939, 13.419], [2.491, 0.166, 10.747], [10.331, 5.324, 7.596], [5.045, 0.282, 11.407], [0.872, 5.136, 10.033], [8.799, 2.493, 9.375], [3.248, 1.459, 12.991], [3.7, 4.014, 5.917], [5.897, 8.66, 9.178], [7.112, 0.939, 16.977], [1.716, 7.298, 22.319], [5.214, 0.615, 23.847], [10.466, 0.928, 22.02], [5.213, 3.422, 23.785], [1.497, 6.985, 15.263], [8.717, 2.048, 22.314], [7.307, 5.165, 14.021], [9.452, 9.377, 11.639], [1.714, 0.615, 23.842], [7.276, 4.127, 19.8], [5.78, 8.036, 17.622], [5.218, 8.675, 23.793], [5.217, 7.299, 22.323], [9.65, 0.702, 17.98], [9.226, 4.763, 19.949], [3.467, 9.964, 23.418], [7.436, 9.842, 19.11], [10.468, 9.966, 23.416], [4.335, 0.772, 16.86], [3.466, 0.929, 22.027], [8.716, 5.862, 23.844], [5.211, 5.861, 23.847], [6.97, 8.707, 21.842], [3.248, 4.138, 19.845], [10.466, 6.181, 22.025], [9.936, 7.187, 15.789], [1.846, 0.356, 18.043], [1.714, 5.862, 23.84], [3.466, 6.182, 22.024], [1.712, 3.422, 23.779], [6.965, 6.183, 22.031], [5.144, 1.149, 20.143], [3.459, 3.452, 21.829], [10.463, 4.711, 23.409], [7.04, 5.651, 18.367], [10.466, 8.702, 21.839], [0.158, 8.956, 16.475], [10.392, 6.403, 19.624], [3.462, 4.712, 23.411], [5.215, 2.047, 22.318], [8.651, 2.18, 20.133], [1.277, 4.798, 19.628], [6.967, 9.965, 23.423], [3.653, 3.085, 18.206], [1.715, 2.047, 22.311], [5.857, 9.739, 20.218], [1.719, 8.673, 23.788], [8.714, 3.423, 23.783], [10.461, 3.453, 21.826], [3.459, 7.66, 19.357], [3.515, 1.149, 18.705], [0.038, 3.17, 19.555], [5.314, 4.116, 19.9], [6.964, 3.456, 21.832], [6.966, 0.933, 22.033], [8.718, 8.674, 23.796], [9.073, 7.733, 13.832], [4.191, 9.62, 18.899], [6.964, 4.712, 23.416], [8.534, 3.66, 16.455], [7.633, 7.529, 18.193], [8.416, 10.376, 14.5], [8.721, 0.616, 23.844], [4.509, 9.202, 16.679], [8.693, 7.398, 20.091], [1.908, 2.28, 20.087], [10.107, 3.403, 17.652], [7.389, 3.036, 18.13], [3.474, 8.705, 21.837], [1.646, 7.404, 20.162], [8.717, 7.301, 22.324], [5.058, 7.969, 10.408], [6.886, 0.79, 15.238], [6.425, 6.845, 14.347], [3.638, 5.452, 16.149], [3.754, 5.813, 18.869], [0.258, 1.12, 15.297], [8.053, 1.072, 18.549], [3.577, 3.72, 12.864], [5.157, 4.58, 17.344], [3.75, 1.386, 14.976], [2.935, 7.844, 17.372], [5.291, 7.733, 20.28], [2.62, 10.201, 15.346], [3.849, 7.879, 15.118], [8.484, 2.306, 14.919], [7.242, 8.424, 14.339], [7.531, 0.711, 11.959], [2.406, 8.833, 14.193], [6.119, 4.012, 12.704], [6.66, 4.209, 15.741], [0.561, 0.106, 16.819], [3.438, 9.354, 12.834], [9.787, 6.664, 17.76]]}, "structure_after_r2SCAN": {"cell_angstrom": [10.5, 10.5, 29.0], "elements": "O O O O O Si O Si O O O O Si O Si O Si O Si O O O O Si O Si Si Si O Si O O O Si O Si Si O Si Si O O Si O O Si O Si O O O O O O O Si Si O O O O Si O O O O O O Si O O Si O Hf O O O O Hf Hf O O Hf O O Hf O O Hf O Hf O O O O O Hf O Hf O O O O O O O Hf O O O Hf Hf Hf O O Hf O Hf Hf O O O Hf Hf Hf O O O O O O Hf Hf Hf O O Hf O O O O O O Hf O Ti O O O O Ti Dy Dy Ti O O O O O Ti O Ti O O Ti O O", "tags": "00010111010101100110000000010110111000000010110111001100010111111011110112222121121122112121222212112222122121122112121222111122211211121111121211111111111111111111111", "positions_angstrom": [[1.98, 3.914, 7.913], [7.871, 2.614, 8.031], [5.545, 5.747, 6.535], [3.851, 6.117, 9.226], [4.013, 0.08, 5.955], [9.546, 1.074, 14.178], [2.68, 6.869, 11.378], [2.984, 6.818, 15.796], [9.98, 6.447, 5.153], [8.135, 7.881, 16.1], [4.756, 4.007, 8.303], [5.539, 1.594, 14.367], [0.583, 4.335, 8.643], [6.92, 9.62, 9.994], [3.63, 7.386, 10.177], [0.914, 9.46, 8.892], [7.845, 2.907, 6.416], [1.731, 4.828, 12.604], [2.324, 10.088, 9.325], [8.814, 4.104, 5.895], [8.344, 1.584, 5.58], [6.611, 7.559, 8.212], [1.002, 4.284, 5.499], [5.262, 9.753, 6.571], [1.362, 9.98, 6.379], [8.335, 0.04, 6.103], [10.143, 5.045, 5.994], [9.084, 0.44, 11.472], [5.351, 8.254, 5.947], [7.108, 4.405, 11.278], [9.059, 5.2, 15.192], [2.798, 0.661, 8.206], [6.074, 9.564, 15.197], [6.449, 10.126, 11.47], [9.965, 1.206, 12.625], [9.176, 7.733, 5.792], [5.084, 4.227, 6.733], [10.095, 8.07, 7.088], [2.203, 3.553, 6.325], [0.196, 9.522, 7.444], [6.27, 3.27, 6.165], [4.989, 9.603, 8.158], [3.512, 0.375, 11.9], [9.394, 0.018, 7.358], [9.222, 1.04, 9.996], [4.62, 4.751, 9.691], [2.123, 1.965, 6.02], [1.352, 5.84, 11.429], [6.598, 8.994, 12.626], [6.138, 5.113, 10.206], [6.756, 10.362, 6.442], [8.835, 9.25, 5.174], [0.14, 6.909, 11.722], [3.334, 2.974, 15.158], [10.26, 2.956, 8.815], [2.582, 0.539, 6.607], [6.294, 7.138, 6.665], [3.026, 8.655, 9.439], [7.734, 7.048, 5.984], [3.867, 3.938, 10.826], [8.023, 3.281, 10.528], [10.074, 8.196, 12.473], [8.139, 5.363, 12.086], [0.732, 8.947, 13.327], [2.401, 0.384, 10.733], [10.331, 5.324, 7.596], [5.022, 0.375, 11.335], [0.922, 5.114, 10.029], [8.804, 2.48, 9.347], [3.257, 1.579, 12.955], [3.7, 4.014, 5.917], [5.908, 8.665, 9.165], [7.226, 0.904, 16.781], [1.72, 7.178, 22.127], [5.217, 0.495, 23.654], [10.469, 0.808, 21.828], [5.216, 3.302, 23.592], [1.521, 6.931, 15.104], [8.72, 1.928, 22.122], [7.346, 5.179, 13.903], [9.412, 9.337, 11.531], [1.717, 0.495, 23.65], [7.271, 4.059, 19.611], [5.829, 8.015, 17.498], [5.221, 8.555, 23.6], [5.221, 7.179, 22.131], [9.735, 0.64, 17.858], [9.222, 4.663, 19.769], [3.47, 9.843, 23.226], [7.479, 9.758, 18.933], [10.471, 9.845, 23.224], [4.375, 0.705, 16.755], [3.469, 0.809, 21.834], [8.72, 5.742, 23.652], [5.215, 5.741, 23.654], [6.974, 8.587, 21.649], [3.256, 4.061, 19.663], [10.469, 6.061, 21.832], [9.969, 7.108, 15.617], [1.884, 0.202, 17.917], [1.718, 5.741, 23.648], [3.469, 6.062, 21.832], [1.716, 3.302, 23.587], [6.969, 6.063, 21.839], [5.178, 1.039, 19.983], [3.463, 3.331, 21.637], [10.467, 4.591, 23.216], [7.055, 5.556, 18.142], [10.469, 8.582, 21.646], [0.17, 8.895, 16.302], [10.406, 6.29, 19.442], [3.466, 4.592, 23.218], [5.218, 1.927, 22.125], [8.668, 2.079, 19.958], [1.273, 4.684, 19.447], [6.971, 9.845, 23.23], [3.685, 2.986, 18.063], [1.718, 1.927, 22.118], [5.886, 9.618, 20.013], [1.723, 8.553, 23.596], [8.718, 3.303, 23.591], [10.464, 3.333, 21.634], [3.462, 7.563, 19.158], [3.509, 1.053, 18.589], [0.037, 3.054, 19.365], [5.308, 4.12, 19.748], [6.968, 3.336, 21.639], [6.97, 0.812, 21.84], [8.721, 8.554, 23.604], [9.062, 7.663, 13.69], [4.195, 9.531, 18.751], [6.968, 4.592, 23.223], [8.517, 3.58, 16.296], [7.673, 7.436, 18.015], [8.492, 10.313, 14.367], [8.724, 0.496, 23.651], [4.561, 9.159, 16.528], [8.697, 7.285, 19.912], [1.923, 2.163, 19.902], [10.099, 3.323, 17.484], [7.365, 2.955, 17.978], [3.478, 8.585, 21.644], [1.662, 7.288, 19.977], [8.721, 7.181, 22.132], [5.136, 7.96, 10.437], [6.947, 0.763, 15.048], [6.411, 6.834, 14.229], [3.776, 5.47, 15.827], [3.716, 5.719, 18.622], [0.288, 1.107, 15.18], [8.114, 0.981, 18.378], [3.598, 3.825, 12.891], [5.139, 4.484, 17.143], [3.775, 1.386, 14.914], [2.996, 7.774, 17.172], [5.29, 7.616, 20.095], [2.587, 10.223, 15.238], [3.853, 7.922, 14.914], [8.514, 2.262, 14.732], [7.254, 8.397, 14.209], [7.542, 0.735, 11.916], [2.387, 8.881, 14.05], [6.153, 4.026, 12.626], [6.671, 4.143, 15.575], [0.63, 0.026, 16.649], [3.393, 9.47, 12.712], [9.84, 6.585, 17.584]]}, "notes_on_the_results": {"known_limit": "Where our DFT code holds a lanthanide's 4f shell in the core, it uses pslibrary's PAW files with an added f projector. That projector was set by agreement with VASP, so a repeat in VASP isn't wholly independent. "}, "run_times": ["melt and quench of 2 cells with the learned potential PET-MAD, 64 runs (167 atoms): 2,048 to 5,146 s each on 4 vCPUs (AMD EPYC, Intel Xeon).", "r²SCAN relaxation in our DFT code, 127 runs (167 atoms): 100 to 1,174 s each on 16 vCPUs (AMD EPYC, Intel Xeon).", "HSE06 single point in our DFT code, 4 runs (167 atoms): 507 to 1,115 s each on 16 vCPUs (AMD EPYC, Intel Xeon)."]}